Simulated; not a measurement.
{"property": "adsorption energy", "adsorbate": "SnCl4", "adsorbate_name": "tin tetrachloride", "adsorbate_formula": "Cl4Sn", "surface": "Ru(0001), with a full layer of H in fcc hollows", "series": ["Adsorption of the compounds MCl4 on Ru(0001), with a full layer of H in fcc hollows, changing the central atom M", "Adsorption of SnCl4 on Ru(0001), changing how the surface is ended"], "definition": "The energy of the slab with one adsorbate, less those of the relaxed clean slab and the free adsorbate, so that a negative one means binding. It has no zero-point, thermal or spin–orbit term.", "method": "Plane-wave PAW DFT, with a dipole correction and Gaussian smearing of 0.2 eV, extrapolated to none. r²SCAN+rVV10 relaxed the slabs at a cutoff of 570 eV with a shifted 2×2 mesh, and their energies are single points with a shifted 3×3 mesh. rev-vdW-DF2 and vdW-DF2 each relaxed the lowest structure and its references again, with no search of its own (so a looser form may be lower in it) and with the slab scaled to its own lattice, at 510 eV (570 for vdW-DF2). The free adsorbate is in a box, at Γ with 0.01 eV of smearing. The DFT code's cutoffs are the middle of a smooth edge, and its single points have its search for lower electronic states. The slab's runs have no spin.", "slab": "The slab was cut from the bulk crystal, with 4 atomic layers. The lowest 2 are held at the bulk's places. Its cell has 64 Ru and 16 H, and one adsorbate on one side, which is 0.99 per nm².", "search": "The learned potential PET-MAD with D3 and another learned potential proposed poses from 208 starts and 48 further moves. DFT took a few steps in 10 trials, and went on to relax 4. The search was for the whole molecule, and didn't look for its reactions, whose products may lie much lower. Starts were put in contact, so a barrier may lie between the gas and a structure here.", "known_errors": "This sort of face wasn't checked against measurements. On others r²SCAN+rVV10 mostly bound small adsorbates too strongly, with mean errors of 23% for atoms, radicals and CO on bare metals, 31% for other molecules there and 41% on bare conducting compounds. Against the RPA on its own structures, on Cu, Ru, Mo and TiN, r²SCAN+rVV10 bound molecules more strongly by 0.42 eV on average (44%, in 38 cases), and atoms and radicals by 0.45 eV (12%, in 17). rev-vdW-DF2 did so by 21% and 13%. In 70 random cases, two searches that were at least as thorough as this one differed by over 0.05 eV in five (by up to 1.2 eV, or about 50%), and in a sixth only one of them found a minimum with the molecule whole. So a lower structure is missed in a few per cent or more. In 25 cases, 1.3 to 2 times the area moved the energy by 0.02 eV on average (1%), and 0.19 at most. On ten metallic faces two more held layers moved CO's and O's energies by 0.06 eV on average (2%), and by 0.13 at most.", "adsorption_energy_eV": {"r²SCAN+rVV10": -0.49, "rev-vdW-DF2": -0.4, "vdW-DF2": -0.42}, "agreement": "The 3 functionals agree on the sign. They span 0.09 eV, or 18% of r²SCAN+rVV10's value.", "in_r²SCAN+rVV10": {"geometry": {"about": "A bond here is a distance within 0.4 Å of the sum of two covalent radii, or 0.3 Å with H.", "binding": "No atom of it is within bonding distance of the surface, and it has no ordinary hydrogen bond.", "pair_that_comes_nearest_to_a_bond_ang": {"adsorbate Cl to surface Ru": 3.91}, "height_of_its_lowest_Cl_over_the_outermost_Ru_ang": 3.86, "its_most_changed_bonds_free_and_adsorbed_ang": {"Sn–Cl": [[2.295, 2.298], [2.295, 2.298], [2.295, 2.298], [2.295, 2.296]]}, "largest_move_in_the_slab_but_for_H_ang": {"Ru": 0.0}, "shortest_distance_to_its_periodic_images_ang": 7.02}, "parts_of_the_energy_eV": {"straining_the_slab": 0.0, "straining_the_adsorbate": 0.0, "joining_the_two_in_those_shapes": -0.49}, "rVV10's_term_within_the_whole_eV": -0.4, "bader_charges_e": {"net_on_the_adsorbate's_atoms": -0.02}, "dipole_of_the_free_adsorbate_debye": 0.0, "work_function_clean_and_covered_eV": [5.08, 5.03], "d_band_centre_of_the_clean_site_from_the_fermi_level_eV": {"Ru": -1.82}, "vibrations": {"about": "Harmonic and unscaled. The slab is fixed. Modes against the surface are rough, and those under 100 cm⁻¹ aren't listed.", "free_per_cm": [398, 396, 396, 359, 123, 122, 122], "adsorbed_per_cm": [397, 391, 391, 355, 121, 121, 121], "change_of_zero_point_energy_on_adsorption_eV": 0.01}, "other_relaxed_structures": [{"binding": "Its Sn is bonded to 1 Ru of the surface; 2 of its Cl are each bonded to 1 Ru of the surface.", "closest_bonds": ["adsorbate Sn (which had bonds to 4 Cl) to surface Ru (which had 3 H among its neighbours), 2.71 Å", "adsorbate Cl (which had bonds to 1 Sn) to surface Ru (which had 3 H among its neighbours), 2.69 Å"], "energy_from_the_same_zero_eV": -0.32}], "structure": {"about": "In Å, from the slab's nearest atom, with z along the outward normal.", "cell_ang": [[10.788, 0.0, 0.0], [-5.394, 9.343, 0.0], [0.0, 0.0, 28.0]], "adsorbate": ["Sn -1.36 -2.32 3.58", "Cl 0.52 -1.24 2.84", "Cl -1.36 -2.32 5.88", "Cl -3.24 -1.24 2.83", "Cl -1.36 -4.50 2.84"], "nearest_atoms_of_the_slab": ["H 0.00 0.00 0.00", "H -2.69 0.00 0.00", "H -2.71 -4.69 0.00", "H -4.05 -2.35 0.00", "H 0.01 -4.69 0.00", "H 1.36 -2.35 0.00", "H -1.35 -2.35 0.01", "H -5.39 -0.01 0.01", "H 2.70 -0.01 0.01", "H -1.35 -7.01 0.01"]}}, "as_the_other_functionals_relaxed_it": {"rev-vdW-DF2": {"lattice_longer_by_percent": 0.5, "distance_from_its_Cl_to_Ru_ang": 3.97}, "vdW-DF2": {"lattice_longer_by_percent": 3.6, "distance_from_its_Cl_to_Ru_ang": 4.05}}, "orbital_levels_from_the_vacuum_eV": {"about": "An empty level within 1.2 eV of the vacuum is left out.", "r²SCAN+rVV10": {"free_adsorbate": {"highest_filled": -8.68, "lowest_empty": -3.93}}}, "runs_below": "They are those on the slab with its adsorbate, and any that ran out of memory. The references' had like inputs, and are left out with their warnings. The first steps were stopped after six on purpose, which the DFT code can call a failure.", "run_times": ["relaxations with a learned potential, and not DFT (85 atoms): 11 s on one shared H100.", "search for poses with the learned potential PET-MAD-S 1.6.0 and D3 (85 atoms): 742 s on 16 vCPUs (AMD EPYC).", "r²SCAN+rVV10 first steps from several poses in the DFT code, 3 runs (85 atoms): 1,021 to 1,765 s each on 8 vCPUs (Intel Xeon).", "r²SCAN+rVV10 relaxation, 2 runs (85 atoms): 83 to 97 s each on 8 vCPUs (AMD EPYC).", "r²SCAN+rVV10 forces at displaced structures, for vibrations, in the DFT code (85 atoms): 1,921 s on 8 vCPUs (AMD EPYC).", "r²SCAN+rVV10 single point, 4 runs (85 atoms): 347 to 1,592 s each on 8 vCPUs (AMD EPYC, Intel Xeon).", "rev-vdW-DF2 relaxation (85 atoms): 361 s on 8 vCPUs (Intel Xeon).", "rev-vdW-DF2 single point (85 atoms): 123 s on 8 vCPUs (AMD EPYC).", "vdW-DF2 relaxation (85 atoms): 698 s on 8 vCPUs (Intel Xeon).", "vdW-DF2 single point (85 atoms): 80 s on 8 vCPUs (AMD EPYC)."]}